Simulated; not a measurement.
{"formula": "FeIn2Te4", "space_group": "I-42m", "property": "altermagnetism and spin splitting", "method": {"name": "r²SCAN+rVV10", "program": "dft", "known_error": "Its classing of a given order agreed with a second analysis for all 137 antiferromagnets in our tests, so it is as sure as the calculated order and structure."}, "notes": ["These values belong to the calculated collinear order, which may well not be the real one, and another order would have others.", "In the calculated order, spins are opposed in half of the Fe–Fe pairs at 6.18 Å and in half at 7.56 Å. The real crystal's pattern can be another.", "The values leave out spin–orbit coupling.", "The remaining notes are on the crystal's structure and ground state.", "Without a U, the gap in r²SCAN+rVV10 of a compound with moments on an open d shell can be several times too narrow.", "r²SCAN+rVV10 can choose the wrong magnetic order, or give one to a crystal that really has none."], "structure": {"cell": {"a": 6.184, "c": 12.342}, "sites": [["Fe", "2a", 0, 0, 0], ["In", "4d", 0, 0.5, 0.25], ["Te", "8i", 0.2398, 0.2398, 0.3924]], "relaxed_in": "r²SCAN+rVV10", "starting_structure": "a calculated one from the Alexandria database"}, "values": {"is_altermagnet": false, "largest_spin_moment_within_a_sphere_μB": 3.34}, "ground_state": {"method": "r²SCAN+rVV10", "program": "dft", "energy_above_hull_meV_per_atom": 28, "magnetic_order": "antiferromagnetic"}, "notes_on_the_results": {"notes": ["It isn't an altermagnet, since a translation takes one spin's atoms to the other's, which makes the two spins' bands the same at every k-point. None of the orders that were searched is one."]}}